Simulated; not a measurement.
{"material": "amorphous Ti₂Y₂O₇ on Si", "family": "amorphous insulators on silicon, germanium and other cubic channels", "design": {"channel": "Si", "host": "Ti", "guest": "Y", "share": 0.5, "nitrogen": 0}, "what": "one periodic stack of amorphous Ti₂Y₂O₇ and Si(001), with two interfaces", "formula": "Ti20Y20O86Si88", "method": "A stack is periodic, with two abrupt interfaces on Si(001), and has no native oxide, interlayer, hydrogen or fixed charge. The insulator has just enough extra anions to take the electrons of the faces' cut bonds. The insulator was melted and quenched between the faces by the learned potential PET-MAD, with every mass set to 25 u, under restraints that keep the channel whole, its back bonds free of anions, the anions apart and the film unpolarised. Then r²SCAN relaxed it for up to about eight steps at one k-point, with the channel's inner planes held, and lined up the two sides by the potentials at their atoms. The insulator's edges are medians over 6 cells of the glass alone, which PET-MAD quenched and r²SCAN relaxed. They are from PBE0 with 1/ε∞ of exact exchange, in one snapshot of PET-MAD's zero-point and 300 K vibrations. The channel's edges are HSE06's at r²SCAN's lattice, with the valence edge raised as spin–orbit coupling raises r²SCAN's. The code is our DFT code, but for the channel's lattice and spin–orbit shift and the glass's ε∞, which are VASP's.", "check_against_measurements": {"summary": "This method failed its check, against internal photoemission from one group on 12 channels and photoemission from seven groups on silicon. Between channels, a change in the insulator's conduction edge over the channel's valence edge was 0.68 eV off (root mean square), where 0.5 was allowed and predicting no change gives 0.70. A change of insulator was 0.69 eV off for electrons, against 0.64, and 0.87 for holes, against 0.92. Without silica, both were about twice as far off as predicting no change. Against internal photoemission, the conduction edges of insulators other than silica lay 0.5 eV too low on silicon, on average, and 0.5 eV too high on germanium. Barriers for holes were 0.7 eV too high on average, and Al₂O₃'s and HfO₂'s on silicon 0.9 to 2.3 eV too high. Nine of the alloy channels weren't compared, SiGe among them. The channel's gap, which the barrier for electrons subtracts, is unchecked, as are the density, the permittivity and the bonds.", "properties": {}}, "caveats": ["The potential feels no long-range field, and it sets where the ions near the interface end up, and so the interface's dipole. Melting eight pairs again in r²SCAN moved their mean barriers by up to 0.7 eV, and the standard errors leave that out.", "A stack has a gap if r²SCAN gives it over 0.3 eV at its one k-point. The others are averaged in, and the mean is unsound if they are the majority.", "By our own rule, a cell is partly crystallised if its cations' strongest Bragg peak is over half a perfect crystal's. Glassy ones have 0.15 to 0.4 of it, and some lie between.", "The hybrid's gaps of these glasses can miss those of real films by about 2 eV either way. Silica's is 9.9 eV against a measured 8.9 (Afanas'ev and Stesmans, 2000)."], "against_photoemission": "This very pair wasn't compared. In the check's TiO₂ on Si, the barrier for holes is 1.13 eV above one group's measured value. In the check's Y₂O₃ on Si, the insulator's conduction edge over the channel's valence edge is 0.13 eV below the median of 2 series of measurements (whose values span 0.4 eV), and the barrier for holes is 0.14 eV below the median of 2 series of measurements (whose values span 0.8 eV). This design may miss by another amount.", "this_stack": {"electron_barrier_ev": 0.812, "hole_barrier_ev": 3.292, "r2scan_gap_at_one_k_point_ev": 0.83}, "mean_of_all_stacks": {"electron_barrier_ev": 0.731, "hole_barrier_ev": 3.373, "percent_with_a_gap": 100.0}, "partly_crystallised": false, "strongest_bragg_peak_of_the_cations": 0.211, "mean_atom_of_the_channel_faces": {"bonds_to_insulator_anions": 2.0, "bonds_to_insulator_cations": 0.0, "bonds_along_the_face": 0.0, "share_with_under_four_bonds": 0.0}, "largest_force_left_ev_angstrom": 0.089, "quench_ps": 14.1, "structure_from_learned_potential": {"lattice_angstrom": [[10.88, 0.0, 0.0], [0.0, 10.88, 0.0], [0.0, 0.0, 30.073]], "sites_fractional": [["Si", 0.0279, 0.0195, 0.4607], ["Si", 0.2278, 0.2384, 0.4524], ["Si", 0.9918, 0.4688, 0.4551], ["Si", 0.2773, 0.7683, 0.4526], ["Si", 0.4767, 0.9782, 0.4506], ["Si", 0.7634, 0.2803, 0.4538], ["Si", 0.5269, 0.5133, 0.444], ["Si", 0.7271, 0.7287, 0.4541], ["Si", 0.1211, 0.3696, 0.4036], ["Si", 0.3707, 0.1251, 0.4084], ["Si", 0.1308, 0.8808, 0.4108], ["Si", 0.3761, 0.6262, 0.4049], ["Si", 0.6349, 0.3745, 0.4015], ["Si", 0.8731, 0.1209, 0.4146], ["Si", 0.6258, 0.8742, 0.4079], ["Si", 0.8845, 0.6258, 0.4129], ["Si", 0.9927, 0.2423, 0.3624], ["Si", 0.2491, 0.0014, 0.3618], ["Si", 0.0033, 0.7531, 0.3653], ["Si", 0.2488, 0.4994, 0.3615], ["Si", 0.4988, 0.248, 0.3622], ["Si", 0.7519, 0.0017, 0.3644], ["Si", 0.5027, 0.7509, 0.3609], ["Si", 0.7599, 0.5079, 0.3615], ["Si", 0.125, 0.125, 0.3166], ["Si", 0.375, 0.375, 0.3166], ["Si", 0.125, 0.625, 0.3166], ["Si", 0.375, 0.875, 0.3166], ["Si", 0.625, 0.125, 0.3166], ["Si", 0.875, 0.375, 0.3166], ["Si", 0.625, 0.625, 0.3166], ["Si", 0.875, 0.875, 0.3166], ["Si", 0.0, 0.0, 0.2713], ["Si", 0.25, 0.25, 0.2713], ["Si", 0.0, 0.5, 0.2713], ["Si", 0.25, 0.75, 0.2713], ["Si", 0.5, 0.0, 0.2713], ["Si", 0.75, 0.25, 0.2713], ["Si", 0.5, 0.5, 0.2713], ["Si", 0.75, 0.75, 0.2713], ["Si", 0.125, 0.375, 0.2261], ["Si", 0.375, 0.125, 0.2261], ["Si", 0.125, 0.875, 0.2261], ["Si", 0.375, 0.625, 0.2261], ["Si", 0.625, 0.375, 0.2261], ["Si", 0.875, 0.125, 0.2261], ["Si", 0.625, 0.875, 0.2261], ["Si", 0.875, 0.625, 0.2261], ["Si", 0.0, 0.25, 0.1809], ["Si", 0.25, 0.0, 0.1809], ["Si", 0.0, 0.75, 0.1809], ["Si", 0.25, 0.5, 0.1809], ["Si", 0.5, 0.25, 0.1809], ["Si", 0.75, 0.0, 0.1809], ["Si", 0.5, 0.75, 0.1809], ["Si", 0.75, 0.5, 0.1809], ["Si", 0.125, 0.125, 0.1357], ["Si", 0.375, 0.375, 0.1357], ["Si", 0.125, 0.625, 0.1357], ["Si", 0.375, 0.875, 0.1357], ["Si", 0.625, 0.125, 0.1357], ["Si", 0.875, 0.375, 0.1357], ["Si", 0.625, 0.625, 0.1357], ["Si", 0.875, 0.875, 0.1357], ["Si", 0.998, 0.0027, 0.0902], ["Si", 0.249, 0.2511, 0.0878], ["Si", 0.0019, 0.4994, 0.0897], ["Si", 0.2525, 0.7469, 0.0903], ["Si", 0.5045, 0.9964, 0.09], ["Si", 0.7474, 0.2491, 0.0924], ["Si", 0.4984, 0.4988, 0.0891], ["Si", 0.7502, 0.7507, 0.0886], ["Si", 0.1153, 0.3696, 0.0409], ["Si", 0.3873, 0.1285, 0.0455], ["Si", 0.1295, 0.8799, 0.0474], ["Si", 0.37, 0.6162, 0.0424], ["Si", 0.6252, 0.3699, 0.0462], ["Si", 0.8651, 0.1246, 0.0464], ["Si", 0.6214, 0.8676, 0.041], ["Si", 0.8832, 0.6316, 0.0441], ["Si", 0.9558, 0.2688, 0.9979], ["Si", 0.2789, 0.9833, 0.005], ["Si", 0.0308, 0.7432, 0.9991], ["Si", 0.2191, 0.5155, 0.9965], ["Si", 0.5286, 0.2287, 0.9963], ["Si", 0.7312, 0.0139, 0.9983], ["Si", 0.4703, 0.7609, 0.9964], ["Si", 0.7656, 0.4859, 0.0061], ["O", 0.4342, 0.9178, 0.8796], ["Y", 0.4804, 0.828, 0.6007], ["O", 0.2349, 0.0413, 0.9579], ["O", 0.887, 0.2343, 0.8638], ["O", 0.5166, 0.3362, 0.8273], ["Y", 0.0599, 0.2064, 0.8277], ["O", 0.33, 0.5326, 0.6566], ["Ti", 0.5293, 0.3333, 0.8891], ["O", 0.9579, 0.2145, 0.6571], ["O", 0.0636, 0.813, 0.7518], ["Ti", 0.6003, 0.5433, 0.7118], ["O", 0.8322, 0.9738, 0.7249], ["O", 0.3611, 0.4641, 0.777], ["O", 0.1102, 0.6816, 0.6219], ["Ti", 0.1667, 0.9135, 0.7788], ["Ti", 0.0792, 0.1235, 0.6275], ["Y", 0.864, 0.7846, 0.8985], ["O", 0.6858, 0.5032, 0.5601], ["O", 0.6911, 0.1813, 0.6627], ["Ti", 0.8381, 0.395, 0.7617], ["O", 0.918, 0.9615, 0.8734], ["O", 0.3157, 0.7931, 0.6439], ["O", 0.463, 0.6331, 0.7212], ["Y", 0.318, 0.1437, 0.7193], ["O", 0.9342, 0.7482, 0.6791], ["O", 0.4407, 0.3978, 0.5718], ["Ti", 0.8514, 0.4011, 0.8809], ["Y", 0.7632, 0.8601, 0.6683], ["Ti", 0.2745, 0.6424, 0.6165], ["O", 0.3382, 0.3234, 0.8809], ["Y", 0.122, 0.8427, 0.6685], ["O", 0.3799, 0.8728, 0.4685], ["O", 0.1296, 0.0645, 0.6854], ["O", 0.5331, 0.0483, 0.493], ["Ti", 0.5594, 0.0892, 0.6363], ["O", 0.0473, 0.0431, 0.7831], ["O", 0.9396, 0.5038, 0.6461], ["O", 0.6596, 0.5014, 0.765], ["O", 0.476, 0.7418, 0.8181], ["O", 0.6256, 0.6188, 0.4571], ["O", 0.18, 0.5891, 0.7348], ["O", 0.635, 0.1249, 0.9807], ["O", 0.1881, 0.4871, 0.5817], ["O", 0.3115, 0.1897, 0.7923], ["O", 0.2328, 0.6887, 0.4936], ["O", 0.2492, 0.464, 0.9474], ["Y", 0.351, 0.107, 0.9002], ["Y", 0.853, 0.9085, 0.7951], ["Ti", 0.6236, 0.6197, 0.9183], ["O", 0.1652, 0.0981, 0.8752], ["O", 0.7336, 0.2462, 0.7605], ["O", 0.6781, 0.5642, 0.9727], ["Y", 0.0793, 0.6393, 0.796], ["O", 0.7895, 0.9679, 0.9512], ["Ti", 0.5815, 0.3827, 0.5432], ["O", 0.4681, 0.2743, 0.9503], ["O", 0.745, 0.758, 0.5069], ["O", 0.9054, 0.6574, 0.57], ["O", 0.4155, 0.1575, 0.6495], ["O", 0.3704, 0.8719, 0.9896], ["O", 0.1172, 0.1437, 0.4739], ["O", 0.271, 0.3347, 0.7019], ["Ti", 0.7448, 0.6661, 0.5585], ["Y", 0.7512, 0.1157, 0.8973], ["O", 0.8613, 0.3836, 0.9839], ["O", 0.6398, 0.2438, 0.5797], ["Y", 0.0839, 0.2943, 0.5386], ["O", 0.1954, 0.5957, 0.8667], ["O", 0.1663, 0.3784, 0.8295], ["O", 0.6793, 0.8035, 0.7818], ["O", 0.9772, 0.1862, 0.9542], ["Ti", 0.3371, 0.3404, 0.8154], ["O", 0.8801, 0.3691, 0.4695], ["Y", 0.8254, 0.3246, 0.6228], ["O", 0.547, 0.1559, 0.8788], ["Y", 0.3482, 0.7314, 0.8711], ["O", 0.6617, 0.7657, 0.8801], ["O", 0.5429, 0.0176, 0.5811], ["O", 0.9176, 0.5568, 0.7498], ["Y", 0.9509, 0.1293, 0.7217], ["O", 0.0671, 0.9618, 0.6084], ["O", 0.7755, 0.0359, 0.5301], ["Ti", 0.5625, 0.8882, 0.8391], ["O", 0.4909, 0.7126, 0.9455], ["O", 0.7009, 0.0083, 0.8358], ["O", 0.785, 0.5738, 0.894], ["O", 0.0144, 0.4271, 0.899], ["O", 0.9624, 0.1534, 0.574], ["O", 0.8344, 0.4475, 0.8224], ["Y", 0.4777, 0.8231, 0.7469], ["O", 0.0031, 0.813, 0.952], ["Ti", 0.3076, 0.5005, 0.7206], ["Y", 0.0474, 0.0201, 0.926], ["O", 0.9477, 0.4013, 0.5728], ["O", 0.516, 0.1815, 0.7321], ["O", 0.2055, 0.8077, 0.8233], ["O", 0.5603, 0.9362, 0.6655], ["O", 0.5282, 0.5209, 0.8873], ["O", 0.2633, 0.313, 0.4974], ["O", 0.1274, 0.6331, 0.9879], ["O", 0.7003, 0.3314, 0.9035], ["Ti", 0.8787, 0.598, 0.6921], ["O", 0.3824, 0.6674, 0.5707], ["O", 0.293, 0.9286, 0.7382], ["O", 0.4886, 0.455, 0.4921], ["O", 0.7772, 0.4059, 0.6982], ["O", 0.4944, 0.977, 0.793], ["O", 0.1866, 0.225, 0.5995], ["Y", 0.7143, 0.6294, 0.8186], ["O", 0.9699, 0.2956, 0.7641], ["O", 0.0762, 0.4804, 0.499], ["O", 0.6612, 0.7464, 0.6011], ["O", 0.8243, 0.9508, 0.6103], ["O", 0.902, 0.7275, 0.8278], ["O", 0.6736, 0.2623, 0.4979], ["Ti", 0.0167, 0.5481, 0.5932], ["Y", 0.5811, 0.1563, 0.8014], ["Ti", 0.9213, 0.9931, 0.5649], ["O", 0.7147, 0.6557, 0.6883], ["Ti", 0.1801, 0.4449, 0.8899], ["O", 0.5362, 0.4025, 0.6857], ["Y", 0.3308, 0.3439, 0.6295], ["Ti", 0.6362, 0.2767, 0.7086], ["O", 0.995, 0.9565, 0.5077], ["Y", 0.2989, 0.517, 0.5197], ["Ti", 0.6385, 0.1102, 0.5348]]}, "structure_after_r2scan": {"lattice_angstrom": [[10.88, 0.0, 0.0], [0.0, 10.88, 0.0], [0.0, 0.0, 30.073]], "sites_fractional": [["Si", 0.0252, 0.0227, 0.4587], ["Si", 0.2256, 0.2404, 0.4519], ["Si", 0.9872, 0.4688, 0.454], ["Si", 0.2771, 0.7708, 0.452], ["Si", 0.4788, 0.9807, 0.4551], ["Si", 0.7595, 0.2806, 0.4532], ["Si", 0.5258, 0.5181, 0.4434], ["Si", 0.7265, 0.7306, 0.4531], ["Si", 0.1191, 0.3709, 0.4033], ["Si", 0.3744, 0.127, 0.411], ["Si", 0.1305, 0.883, 0.4106], ["Si", 0.3744, 0.6284, 0.4045], ["Si", 0.6335, 0.3781, 0.4014], ["Si", 0.87, 0.1222, 0.4141], ["Si", 0.6242, 0.8783, 0.4092], ["Si", 0.8828, 0.6273, 0.4128], ["Si", 0.9923, 0.2423, 0.362], ["Si", 0.2521, 0.0036, 0.3626], ["Si", 0.0039, 0.7537, 0.3649], ["Si", 0.2485, 0.4996, 0.3612], ["Si", 0.4991, 0.2485, 0.3625], ["Si", 0.7508, 0.0013, 0.3639], ["Si", 0.5034, 0.7525, 0.3611], ["Si", 0.7599, 0.5088, 0.3611], ["Si", 0.125, 0.125, 0.3166], ["Si", 0.375, 0.375, 0.3166], ["Si", 0.125, 0.625, 0.3166], ["Si", 0.375, 0.875, 0.3166], ["Si", 0.625, 0.125, 0.3166], ["Si", 0.875, 0.375, 0.3166], ["Si", 0.625, 0.625, 0.3166], ["Si", 0.875, 0.875, 0.3166], ["Si", 0.0, 0.0, 0.2713], ["Si", 0.25, 0.25, 0.2713], ["Si", 0.0, 0.5, 0.2713], ["Si", 0.25, 0.75, 0.2713], ["Si", 0.5, 0.0, 0.2713], ["Si", 0.75, 0.25, 0.2713], ["Si", 0.5, 0.5, 0.2713], ["Si", 0.75, 0.75, 0.2713], ["Si", 0.125, 0.375, 0.2261], ["Si", 0.375, 0.125, 0.2261], ["Si", 0.125, 0.875, 0.2261], ["Si", 0.375, 0.625, 0.2261], ["Si", 0.625, 0.375, 0.2261], ["Si", 0.875, 0.125, 0.2261], ["Si", 0.625, 0.875, 0.2261], ["Si", 0.875, 0.625, 0.2261], ["Si", 0.0, 0.25, 0.1809], ["Si", 0.25, 0.0, 0.1809], ["Si", 0.0, 0.75, 0.1809], ["Si", 0.25, 0.5, 0.1809], ["Si", 0.5, 0.25, 0.1809], ["Si", 0.75, 0.0, 0.1809], ["Si", 0.5, 0.75, 0.1809], ["Si", 0.75, 0.5, 0.1809], ["Si", 0.125, 0.125, 0.1357], ["Si", 0.375, 0.375, 0.1357], ["Si", 0.125, 0.625, 0.1357], ["Si", 0.375, 0.875, 0.1357], ["Si", 0.625, 0.125, 0.1357], ["Si", 0.875, 0.375, 0.1357], ["Si", 0.625, 0.625, 0.1357], ["Si", 0.875, 0.875, 0.1357], ["Si", 0.9967, 0.0038, 0.0903], ["Si", 0.2484, 0.2522, 0.0879], ["Si", 0.0018, 0.5003, 0.0896], ["Si", 0.2517, 0.7468, 0.0904], ["Si", 0.5041, 0.9968, 0.0898], ["Si", 0.7469, 0.2488, 0.0922], ["Si", 0.4981, 0.4985, 0.0891], ["Si", 0.7499, 0.7512, 0.0885], ["Si", 0.115, 0.3709, 0.0405], ["Si", 0.3841, 0.1277, 0.0452], ["Si", 0.1266, 0.8798, 0.0478], ["Si", 0.3688, 0.6161, 0.0421], ["Si", 0.6234, 0.3685, 0.0459], ["Si", 0.8658, 0.126, 0.0456], ["Si", 0.6219, 0.8689, 0.0402], ["Si", 0.8825, 0.6322, 0.044], ["Si", 0.9554, 0.2722, 0.9976], ["Si", 0.274, 0.9823, 0.0051], ["Si", 0.0295, 0.7447, 0.9989], ["Si", 0.2163, 0.5183, 0.9962], ["Si", 0.5263, 0.2264, 0.9964], ["Si", 0.732, 0.0163, 0.9977], ["Si", 0.4665, 0.7636, 0.9976], ["Si", 0.7649, 0.4853, 0.0069], ["O", 0.4293, 0.923, 0.8813], ["Y", 0.4759, 0.8391, 0.5988], ["O", 0.2276, 0.0386, 0.9576], ["O", 0.8715, 0.2362, 0.8639], ["O", 0.5228, 0.3476, 0.8283], ["Y", 0.0504, 0.2203, 0.8309], ["O", 0.3252, 0.5373, 0.6569], ["Ti", 0.5268, 0.3391, 0.8901], ["O", 0.9536, 0.2126, 0.6567], ["O", 0.0417, 0.8312, 0.7633], ["Ti", 0.5986, 0.5478, 0.7099], ["O", 0.8359, 0.9807, 0.7251], ["O", 0.3683, 0.4755, 0.7762], ["O", 0.1098, 0.6919, 0.6206], ["Ti", 0.1684, 0.9213, 0.782], ["Ti", 0.08, 0.1321, 0.6253], ["Y", 0.8601, 0.7878, 0.8986], ["O", 0.6801, 0.5223, 0.5566], ["O", 0.6826, 0.1833, 0.6602], ["Ti", 0.8273, 0.3992, 0.7632], ["O", 0.9194, 0.9609, 0.8694], ["O", 0.3156, 0.8007, 0.6422], ["O", 0.4625, 0.6382, 0.7191], ["Y", 0.3042, 0.1471, 0.7213], ["O", 0.9415, 0.7527, 0.6833], ["O", 0.4426, 0.3982, 0.5723], ["Ti", 0.8433, 0.4047, 0.8819], ["Y", 0.766, 0.8593, 0.6687], ["Ti", 0.2734, 0.6472, 0.6155], ["O", 0.3395, 0.3366, 0.8804], ["Y", 0.1265, 0.8557, 0.6647], ["O", 0.3793, 0.8738, 0.4695], ["O", 0.1301, 0.069, 0.6829], ["O", 0.5308, 0.0376, 0.5016], ["Ti", 0.5411, 0.0824, 0.6538], ["O", 0.0912, 0.0771, 0.7789], ["O", 0.9475, 0.5068, 0.6482], ["O", 0.6576, 0.5129, 0.7631], ["O", 0.4781, 0.7398, 0.8221], ["O", 0.6232, 0.6231, 0.4586], ["O", 0.1795, 0.6021, 0.7374], ["O", 0.6334, 0.1248, 0.9789], ["O", 0.1871, 0.4973, 0.5815], ["O", 0.3509, 0.1998, 0.7914], ["O", 0.2308, 0.6906, 0.4928], ["O", 0.2437, 0.4671, 0.9463], ["Y", 0.346, 0.1154, 0.9028], ["Y", 0.843, 0.9023, 0.7949], ["Ti", 0.622, 0.6242, 0.9207], ["O", 0.1619, 0.1122, 0.8764], ["O", 0.7124, 0.2577, 0.7628], ["O", 0.6743, 0.5634, 0.9741], ["Y", 0.0721, 0.6509, 0.7987], ["O", 0.7929, 0.9746, 0.9499], ["Ti", 0.5828, 0.3932, 0.542], ["O", 0.4615, 0.2699, 0.9502], ["O", 0.7503, 0.7654, 0.5055], ["O", 0.9011, 0.6626, 0.5728], ["O", 0.3897, 0.1506, 0.6518], ["O", 0.3668, 0.8733, 0.9885], ["O", 0.114, 0.1459, 0.4729], ["O", 0.2652, 0.3421, 0.7041], ["Ti", 0.743, 0.6801, 0.5583], ["Y", 0.739, 0.1194, 0.8974], ["O", 0.8607, 0.3866, 0.9824], ["O", 0.6603, 0.2689, 0.5767], ["Y", 0.078, 0.2999, 0.5367], ["O", 0.1946, 0.597, 0.8647], ["O", 0.1737, 0.3771, 0.8265], ["O", 0.6737, 0.8017, 0.7796], ["O", 0.9799, 0.1935, 0.9531], ["Ti", 0.3467, 0.3519, 0.8148], ["O", 0.8777, 0.3672, 0.4701], ["Y", 0.8248, 0.3273, 0.623], ["O", 0.5385, 0.1629, 0.8775], ["Y", 0.3467, 0.7327, 0.8747], ["O", 0.659, 0.7711, 0.8823], ["O", 0.5543, 0.0361, 0.5942], ["O", 0.9188, 0.5533, 0.7508], ["Y", 0.9608, 0.1314, 0.7218], ["O", 0.085, 0.9723, 0.604], ["O", 0.7728, 0.0411, 0.537], ["Ti", 0.553, 0.8911, 0.8409], ["O", 0.486, 0.714, 0.9462], ["O", 0.6894, 0.01, 0.8357], ["O", 0.7837, 0.5759, 0.8961], ["O", 0.0144, 0.4206, 0.8923], ["O", 0.9639, 0.1563, 0.5734], ["O", 0.8167, 0.4494, 0.8237], ["Y", 0.4766, 0.8286, 0.7448], ["O", 0.0006, 0.8151, 0.9515], ["Ti", 0.3032, 0.5089, 0.7212], ["Y", 0.0409, 0.0238, 0.9258], ["O", 0.9466, 0.4084, 0.5737], ["O", 0.5191, 0.1573, 0.7227], ["O", 0.2092, 0.8161, 0.8268], ["O", 0.5539, 0.9211, 0.6753], ["O", 0.5294, 0.529, 0.8867], ["O", 0.2587, 0.3154, 0.4974], ["O", 0.1269, 0.6368, 0.9858], ["O", 0.6936, 0.3346, 0.9063], ["Ti", 0.8852, 0.6016, 0.6934], ["O", 0.382, 0.6738, 0.5705], ["O", 0.2825, 0.9218, 0.7366], ["O", 0.4841, 0.4584, 0.4911], ["O", 0.7737, 0.4006, 0.698], ["O", 0.4821, 0.9736, 0.7938], ["O", 0.1824, 0.2405, 0.5991], ["Y", 0.6942, 0.6311, 0.8213], ["O", 0.9538, 0.2944, 0.7664], ["O", 0.0712, 0.4835, 0.4982], ["O", 0.6556, 0.7611, 0.6005], ["O", 0.8502, 0.9315, 0.6114], ["O", 0.889, 0.7229, 0.8287], ["O", 0.6655, 0.2578, 0.4957], ["Ti", 0.0161, 0.5542, 0.594], ["Y", 0.5631, 0.1574, 0.8003], ["Ti", 0.9286, 0.993, 0.564], ["O", 0.7205, 0.6534, 0.6856], ["Ti", 0.1819, 0.4459, 0.8882], ["O", 0.5299, 0.4021, 0.6871], ["Y", 0.3321, 0.3471, 0.6305], ["Ti", 0.6354, 0.2786, 0.7077], ["O", 0.9905, 0.9592, 0.5059], ["Y", 0.2956, 0.5202, 0.5186], ["Ti", 0.6371, 0.1177, 0.5412]]}, "definitions": "The barrier for holes is the channel's valence edge less the insulator's, and that for electrons is the insulator's conduction edge less the channel's. By our own rule, the glass's valence edge passes over one filled level for every 20 anions, which in oxides usually puts it 0.2 to 0.7 eV under the highest, and with nitrogen can put it further. Its conduction edge passes over up to as many empty levels that are spread over fewer than ten atoms.", "run_times": ["r²SCAN and HSE06 on the channel's crystal in our DFT code (8 atoms): 26 s on 16 vCPUs (Intel Xeon).", "melt, quench and vibrations of the glass with PET-MAD, 6 runs (99 atoms): 2,020 to 2,360 s each on 4 vCPUs (AMD EPYC).", "r²SCAN relaxation of the glass in our DFT code, 6 runs (99 atoms): 101 to 805 s each on 16 vCPUs (AMD EPYC, Intel Xeon).", "levels of the glass in our DFT code, once with HSE06 and twice with dielectric-dependent PBE0, 6 runs (99 atoms): 215 to 1,195 s each on 16 vCPUs (AMD EPYC, Intel Xeon).", "melt and quench of the insulator on the channel with PET-MAD, 10 runs (214 atoms): 1,303 to 2,255 s each on 16 vCPUs (AMD EPYC).", "r²SCAN relaxation of the stack in our DFT code, 10 runs (214 atoms): 120 to 254 s each on 16 vCPUs (AMD EPYC, Intel Xeon)."]}